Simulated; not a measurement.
{"formula": "MgMnRu2", "space_group": "P4/mmm", "property": "Bader charges", "method": {"name": "r²SCAN, with Bader's analysis of the density", "program": "our DFT code", "known_error": "In our tests on over 100 crystals, our DFT code's and VASP's mean charges of an element differed by 0.01 e in the median, and by about 0.3 e at most, in perchlorates, where our DFT code's match a calculation with all the electrons."}, "notes": ["A Bader charge is not an oxidation state: in a salt it's usually smaller, and in an alloy it also counts how the atoms share the space.", "Our own script averages the atoms' charges, and gives any maximum of the density on a bond between two like atoms of a non-metal or metalloid to those atoms.", "Electrons between the atoms, as in an electride, count as an atom's unless the density has a maximum there.", "The remaining notes are on the crystal's structure and ground state.", "r²SCAN can give a metal moments that are too large, or that the real one lacks, and can choose the wrong order."], "values": {"mean_charges_e": {"Mg": 1.57, "Mn": 0.7, "Ru": -1.13}, "mean_basin_volumes_Å3": {"Mg": 5.2, "Mn": 9.9, "Ru": 20.7}}, "structure": {"cell": {"a": 2.988, "c": 6.323}, "sites": [["Mg", "1a", 0, 0, 0], ["Mn", "1b", 0, 0, 0.5], ["Ru", "2h", 0.5, 0.5, 0.2739]], "relaxed_in": "r²SCAN", "starting_structure": "a calculated one from the Alexandria database"}, "ground_state": {"method": "r²SCAN", "program": "our DFT code", "energy_above_hull_meV_per_atom": 102, "magnetic_order": "antiferromagnetic"}, "run_times": {"this_property": ["Our DFT code, r²SCAN single point with Bader charges (8 atoms, 1,944 k-points, spin-polarised): 16 s on 16 vCPUs (Intel Xeon)."]}}